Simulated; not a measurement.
{"formula": "Tl2NpO2Cl4", "space_group": "C2/m", "property": "orbital make-up of the electronic states", "method": {"name": "r²SCAN+U (U = 1 eV on Np), with Löwdin's projections of the states", "program": "dft", "known_error": "We haven't tested it with a U on an f shell, and without a U another choice of orbitals often changes a share by 10 to 60% of itself, and typically moves a centre by 0.1 eV, or by 0.3 for an early metal's d and 0.7 for a metal's p."}, "notes": ["The DFT code projects the states on free atoms' orbitals, made orthogonal by Löwdin's method, and our own script averages over energy, so counts and shares are approximate.", "A shell's centre is the mean energy of the middle 80% of its filled states, over all its element's atoms, and its marks are the means around their 10% and 90% points. Its count includes its share of the bonds, so a formally empty shell has one too.", "What a shell has below the lowest energy that is counted, as in the 2s bands of N, O and F, is left out, so its count can be short.", "Energies are from the valence-band top, and states are counted down to −12 eV, or −17 for Tl 6s. A shell may have gaps between its marks, so its centre is a mean and needn't be a level. Weight in a distant band can pull a mark far out, and the centre too.", "The U lowers the filled states of the shell that it acts on and raises the empty ones, so these figures depend on its size.", "In reality the 5f states of Np are much changed by spin–orbit coupling and by correlation, which are left out, so their figures are only a rough guide.", "The shares of the highest filled and the lowest empty state are means over any states that are degenerate with them. Those within 0.3 eV can differ, since a flatter band nearby can outweigh that state.", "The rest of the states lies in shells that aren't named, such as most elements' outer s, or in no orbital, as between the atoms. Most metals' empty p shells aren't projected on, so their neighbours' counts and shares take in part of that weight.", "The d shell of Np is wide enough to take in part of the neighbours' states, so its weight in the filled states can be too high.", "These states are calculated without spin–orbit coupling, which would split Tl 6p.", "The remaining notes are on the crystal's structure and ground state.", "The ground state's moments on neptunium are the spins alone, without the orbital moments that spin–orbit coupling brings. The real moments on neptunium, and their order, may be quite different, or they may vanish.", "With spin–orbit coupling a gap in r²SCAN+U is usually too narrow, so it needn't be nearer the real one than the gap without.", "r²SCAN+U can choose the wrong magnetic order, or give one to a crystal that really has none."], "caution": "The crystal's structure or ground state is in some doubt; see the notes after the results.", "structure": {"cell": {"a": 11.34, "b": 7.492, "c": 5.495, "beta": 96.96}, "sites": [["Tl", "4i", 0.3384, 0, 0.7049], ["Np", "2a", 0, 0, 0], ["O", "4i", 0.1164, 0, 0.2401], ["Cl", "8j", 0.1113, 0.2582, 0.7819]], "relaxed_in": "r²SCAN+U (U = 1 eV on Np)", "starting_structure": "a calculated one from the Alexandria database"}, "values": {"filled_shells": {"Tl 6s": {"electrons_per_atom": 1.9, "centre_eV": -2.65, "lower_mark_eV": -4.1, "upper_mark_eV": -0.3}, "Tl 6p": {"electrons_per_atom": 0.5, "centre_eV": -1.99, "lower_mark_eV": -3.5, "upper_mark_eV": -0.9}, "Np 6d": {"electrons_per_atom": 1.8, "centre_eV": -3.16, "lower_mark_eV": -4.0, "upper_mark_eV": -1.8}, "Np 5f": {"electrons_per_atom": 3.8, "centre_eV": -1.59, "lower_mark_eV": -2.8, "upper_mark_eV": -0.3}, "O 2p": {"electrons_per_atom": 4.3, "centre_eV": -2.93, "lower_mark_eV": -4.3, "upper_mark_eV": -1.5}, "Cl 3p": {"electrons_per_atom": 5.3, "centre_eV": -1.38, "lower_mark_eV": -2.9, "upper_mark_eV": -0.4}}, "shares_within_0.3_eV_of_the_valence_band_top_percent": {"Cl 3p": 49, "Np 5f": 26, "Tl 6s": 21, "O 2p": 2, "Np 6d": 1, "Tl 6p": 1, "the rest": 1}, "shares_within_0.3_eV_of_the_conduction_band_bottom_percent": {"Np 5f": 86, "Cl 3p": 12, "Tl 6p": 1, "the rest": 1}, "shares_of_the_highest_filled_state_percent": {"Cl 3p": 53, "Tl 6s": 28, "Np 5f": 10, "O 2p": 6, "the rest": 3}, "shares_of_the_lowest_empty_state_percent": {"Np 5f": 90, "Cl 3p": 7, "Tl 6p": 1, "O 2p": 1, "the rest": 1}, "other_spins_edge_below_the_valence_band_top_eV": 0.07, "other_spins_edge_above_the_conduction_band_bottom_eV": 0.57, "top_and_bottom_have_opposite_spins": true}, "ground_state": {"method": "r²SCAN+U", "program": "dft", "energy_above_hull_meV_per_atom": 40, "magnetic_order": "ferromagnetic", "kind_of_order_is_decided_in_this_method": false}, "notes_on_the_results": {"notes": ["The remaining notes are on the crystal's structure and ground state.", "The magnetic order is undecided, since the lowest states are too close to rank with confidence.", "The gap depends on the order: in r²SCAN+U and on the same k-points, another state, with opposed spins and no net moment, has a gap that is 0.11 eV wider.", "The electrons with a U may settle in several states, and this is the lowest that a search found in this cell."]}, "run_times": {"this_property": ["r²SCAN+U single point with density of states (9 atoms, 80 k-points, 810-point k-mesh for the density of states, spin-polarised): 64 s on 16 vCPUs (Intel Xeon)."]}}